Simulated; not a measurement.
{"formula": "Cr3Ni12Ga", "space_group": "P4/mmm", "property": "magnetic ground state among collinear orders", "method": {"name": "r²SCAN", "program": "dft", "known_error": "On metals of V to Ni other than oxides and halides in our tests, it told rightly whether a magnet has a net moment or is an antiferromagnet in 82 of 96, made strong magnets' net moments 14% too large on average, and gave moments to 13 of 22 that have no magnetic order. Its competing phases and elements may have used any of our builds. Put on one zero, their energies agreed within 0.13 meV per atom in nine of ten, but about one magnetic run in fifty ended in another state."}, "notes": ["The moments are spins alone, and a site's is that within a sphere whose radius is about 0.4 of its atom's shortest bond.", "A label such as Cr1 counts that element's sites, in the structure's order.", "The polarisation is averaged over about 0.1 eV.", "Moments that are too large can reverse the polarisation's sign, as they do in iron.", "r²SCAN puts the magnetic metals Cr, Fe and Co too low in energy beside many of their compounds, so one that has been made can seem unstable, most of all where that element is among its competing phases.", "In our tests r²SCAN made most magnetic metals' net moments too large, a few by over half. A weak moment can be several times too large, and even a large one may not be real."], "caution": "Some of these results are doubtful; see the notes after them.", "values": {"magnetic_order": "ferrimagnetic", "kind_of_order_is_decided_in_this_method": true, "net_moment_μB_per_formula_unit": 5.71, "magnetisation_T": 0.38, "site_moments_μB": {"Cr1": 2.64, "Cr2": 2.45, "Ni1": -0.18, "Ni2": -0.29, "Ni3": -0.15, "Ni4": -0.19, "Ni5": -0.24}, "spin_polarisation_at_fermi_level_percent": 84, "list_of_orders": [{"order": "parallel spins on Cr1 and Cr2 with Ni2 opposed", "energy_meV_per_magnetic_atom": 0}, {"order": "spins opposed in none of the Cr1–Cr1 pairs at 3.53 Å, none of the Cr1–Cr2 pairs at 3.53 Å and 1/6 of the Cr2–Cr2 pairs at 7.06 Å", "energy_meV_per_magnetic_atom": 8.2}, {"order": "spins opposed in all of the Cr1–Cr1 pairs at 3.53 Å, all of the Cr1–Cr2 pairs at 3.53 Å and none of the Cr2–Cr2 pairs at 7.06 Å", "energy_meV_per_magnetic_atom": 30}]}, "structure": {"cell": {"a": 3.528, "c": 14.118}, "sites": [["Cr", "1a", 0, 0, 0], ["Cr", "2g", 0, 0, 0.2499], ["Ni", "1c", 0.5, 0.5, 0], ["Ni", "1d", 0.5, 0.5, 0.5], ["Ni", "2h", 0.5, 0.5, 0.2506], ["Ni", "4i", 0, 0.5, 0.1256], ["Ni", "4i", 0, 0.5, 0.3743], ["Ga", "1b", 0, 0, 0.5]], "relaxed_in": "r²SCAN", "starting_structure": "a calculated one from the Alexandria database"}, "ground_state": {"method": "r²SCAN", "program": "dft", "energy_above_hull_meV_per_atom": 16}, "notes_on_the_results": {"notes": ["By their coarse meshes of k-points, the list's energies can be several meV off.", "This is the lowest state found from 15 collinear starts. The list's distances and energies, per Cr, are from rougher runs with fewer k-points, on the structure relaxed from parallel spins. With the full k-points, and relaxed only where that promised a gain, the best other state whose large spins aren't parallel lies 8.6 meV per Cr higher. The list leaves out further states, from +37 up."]}}